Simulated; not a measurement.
{"formula": "C9H7AgN2", "space_group": "P2_1", "property": "spin–orbit splittings at the band edges", "method": {"name": "r²SCAN with spin–orbit coupling", "program": "dft", "known_error": "In our tests on 11 semiconductors with no atom heavier than tellurium, r²SCAN's split-off energies were typically 5% under the measured ones (in Carrier and Wei, arXiv:cond-mat/0403409), while its gaps are usually too narrow, and its spin splittings have had only one test against measurement (Sakano et al., arXiv:1205.3005)."}, "notes": ["The bands, and so the gap, were made self-consistent with spin–orbit coupling, with no atom moved.", "Coordinates of k are in the reciprocal axes of the conventional cell.", "The remaining notes are on the crystal's structure and ground state.", "The gap in r²SCAN+rVV10 is typically 20 to 30% too narrow, by our tests."], "structure": {"cell": {"a": 9.782, "b": 6.649, "c": 12.36, "beta": 102.23}, "sites": [["Ag", "2a", 0.0096, -0.0092, 0.3781], ["Ag", "2a", 0.0511, 0.0185, 0.8836], ["C", "2a", 0.013, 0.0152, 0.1258], ["C", "2a", 0.0429, 0.0083, 0.6285], ["C", "2a", 0.1378, 0.543, 0.9105], ["C", "2a", 0.1615, 0.4717, 0.3329], ["C", "2a", 0.1748, 0.4457, 0.445], ["C", "2a", 0.1925, 0.0442, 0.6396], ["C", "2a", 0.2141, 0.6477, 0.8444], ["C", "2a", 0.2097, 0.4721, 0.0135], ["C", "2a", 0.2205, 0.9902, 0.2301], ["C", "2a", 0.2327, 0.9841, 0.1214], ["C", "2a", 0.2621, 0.1852, 0.7159], ["C", "2a", 0.2685, 0.942, 0.5725], ["C", "2a", 0.3563, 0.6834, 0.8811], ["C", "2a", 0.3511, 0.5107, 0.0507], ["C", "2a", 0.4024, 0.2287, 0.7219], ["C", "2a", 0.409, 0.9852, 0.5789], ["C", "2a", 0.4255, 0.6172, 0.9852], ["C", "2a", 0.476, 0.1305, 0.6526], ["N", "2a", 0.0244, 0.5118, 0.2871], ["N", "2a", 0.0454, 0.4695, 0.4689], ["N", "2a", 0.082, 0.01, 0.2323], ["N", "2a", 0.1019, 0.0004, 0.056], ["H", "2a", 0.1612, 0.7026, 0.7637], ["H", "2a", 0.155, 0.3825, 0.0642], ["H", "2a", 0.2049, 0.2647, 0.7689], ["H", "2a", 0.2177, 0.8254, 0.5166], ["H", "2a", 0.2384, 0.4582, 0.2825], ["H", "2a", 0.2657, 0.4117, 0.5086], ["H", "2a", 0.3, 0.9835, 0.3053], ["H", "2a", 0.3243, 0.9696, 0.0865], ["H", "2a", 0.4117, 0.7657, 0.8279], ["H", "2a", 0.4036, 0.4568, 0.1315], ["H", "2a", 0.4538, 0.3408, 0.7803], ["H", "2a", 0.4148, 0.6656, 0.343], ["H", "2a", 0.4667, 0.904, 0.5267], ["H", "2a", 0.4642, 0.1489, -0.0152]], "relaxed_in": "r²SCAN+rVV10", "starting_structure": "a measured one from the Crystallography Open Database"}, "values": {"r²SCAN_gap_without_the_coupling_eV": 3.1, "r²SCAN_gap_with_the_coupling_eV": 3.1, "valence_top_at": "near k = (0.33, 0, 0.38)", "conduction_bottom_at": "zone-boundary point k = (0.5, 0, 0)", "valence_spin_splitting_meV": 7, "conduction_spin_splitting_meV": 0, "conduction_spin_splitting_coefficient_α_eV_Å": "under 0.05"}, "ground_state": {"method": "r²SCAN+rVV10", "program": "dft", "energy_above_hull_meV_per_atom": 214, "magnetic_order": "none"}, "notes_on_the_results": {"notes": ["Without the coupling, neither edge is a threefold level that lies clear of the other bands, so no split-off energy is given.", "Spins at the valence edge: the band's two branches lie 7.3 meV apart. The edge lies 0.139 Å⁻¹ from the zone-boundary point k = (0.5, 0, −0.5), where time reversal makes them meet, and 12 meV higher than the band there. That is more than the splitting, so the edge has been moved by something else, and no linear coefficient describes it. Close to that point the band's branches part by 2αk, with α of 0.06 eV Å roughly along [1 0 0] and next to nothing across it, which doesn't count as the edge's.", "Spins at the conduction edge: the band's two branches lie within 1 meV of each other. Near the zone-boundary point k = (0.5, 0, 0) they have no splitting that is linear in k, or one with a coefficient under 0.05 eV Å. The fit gives about 0.008, which is too small to be resolved here.", "The remaining notes are on the crystal's structure and ground state.", "Its volume ends 9% smaller than in the measured structure from which it began. The calculation leaves out thermal and zero-point expansion."]}, "run_times": {"this_property": ["r²SCAN single point, 2 runs (76 atoms): 14 s (18 k-points) and 25 s (48 k-points) on 16 vCPUs (AMD EPYC).", "r²SCAN single point with band energies, 3 runs (76 atoms, 18 k-points): from 25 s (bands at 10 k-points) to 39 s (bands at 38 k-points) on 16 vCPUs (AMD EPYC), summing to 1.7 min.", "r²SCAN+SOC single point with band energies (76 atoms, 18 k-points, with a search for the band edges over many further k-points): 6.5 min on 16 vCPUs (AMD EPYC).", "Together these used 2.3 vCPU-hours."]}}